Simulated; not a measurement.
{"formula": "PdSi64", "space_group": "P-43m", "property": "band gap", "method": {"name": "HSE06, without phonons or spin–orbit coupling, but for the values that name the coupling", "program": "dft", "known_error": "In our tests on nine compounds of Pd, Pt or Ir without moments, none an oxide, fluoride or chloride, HSE06 missed the measured gap by 0.3 eV on average, either way."}, "notes": ["Whether the gap is direct is left open, since the calculated cell is nearly 32 copies of a smaller one, whose bands it folds together."], "structure": {"cell": {"a": 10.911}, "sites": [["Pd", "1a", 0, 0, 0], ["Si", "4e", 0.1301, 0.1301, 0.1301], ["Si", "4e", 0.2533, 0.2533, 0.2533], ["Si", "4e", 0.625, 0.625, 0.625], ["Si", "4e", 0.7499, 0.7499, 0.7499], ["Si", "6f", 0.2519, 0, 0], ["Si", "6g", 0.2501, 0.5, 0.5], ["Si", "12h", 0.2499, 0.5, 0], ["Si", "12i", 0.1253, 0.1253, 0.6248], ["Si", "12i", 0.3758, 0.3758, 0.1246]], "relaxed_in": "r²SCAN", "starting_structure": "a calculated one from the Open Quantum Materials Database"}, "values": {"band_gap_eV": 1.12, "gap_type": null, "least_direct_gap_eV": null, "band_gap_with_spin_orbit_eV": 1.1}, "ground_state": {"method": "r²SCAN", "program": "dft", "energy_above_hull_meV_per_atom": 27, "band_gap_eV": 0.73, "magnetic_order": "none"}, "notes_on_the_results": {"notes": ["The gap with spin–orbit coupling is HSE06's, less the 0.02 eV that the coupling takes from the gap in r²SCAN on this structure."]}, "run_times": {"this_property": ["HSE06 single point with band energies (65 atoms, 4 k-points, bands at 1 k-point): 25 s on 32 vCPUs (AMD EPYC).", "r²SCAN+SOC single point with band energies (65 atoms, 3×3×3 k-mesh, with a search for the band edges over many further k-points): 4.2 min on 16 vCPUs (AMD EPYC).", "Together these used 81 vCPU-minutes.", "Of these, the runs added for a study of the band edges with spin–orbit coupling (methods run: r²SCAN+SOC) used 68 vCPU-minutes.", "A calculation may also rest on runs that weren't added for it."]}}